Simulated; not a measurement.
{"formula": "Bi2Te3", "space_group": "R-3m", "property": "point defect", "of": {"defect": "Cr on Bi's site"}, "method": {"name": "HSE06 supercell at one k-point, with the atoms relaxed from where r²SCAN+rVV10 left them after a search in PBEsol, and corrected for its size, with r²SCAN+rVV10's changes of energy in a larger supercell of 95 atoms", "program": "VASP 6.6.1, with our DFT code for the band gap and the permittivities, and pydefect 0.10.1 for the correction", "known_error": "Twelve levels of V to Ni in five semiconductors, none an oxide or halide, lay 0.2 eV too near the valence band on average and up to 0.75; those tests had no larger supercell and no relaxation in the hybrid."}, "notes": ["Charges from +3 to −1 were calculated, in a supercell of 50 atoms whose images lie 11.6 Å apart. There, at one mean-value k-point, away from Γ, VASP relaxed 29 defect structures with PBEsol, and then, with r²SCAN+rVV10, the best at each charge that the defect held. A relaxation stops, often at its first step in the second functional, once it is predicted to gain under 4 meV more in the first or 8 meV in the second, and that gain is counted. One that runs out of steps may have up to 50 meV left. The size correction (after Kumagai and Oba) uses a static permittivity of 23 to 101 by axis.", "Where Cr has a partly filled d or f shell, its levels are less sure, since its starting structures and spins are r²SCAN's, and a hybrid too can misplace such a shell.", "The remaining notes are on the crystal's structure and ground state.", "The ground state's two gaps alone don't show whether spin–orbit coupling has inverted the bands.", "Without spin–orbit coupling, the gap in r²SCAN+rVV10 of a compound of Pb, Bi or Po can be far wider than the real one, as it is in PbTe and Bi₂Te₃.", "With spin–orbit coupling a gap in r²SCAN+rVV10 is usually too narrow, unless the bands are inverted, so it needn't be nearer the real one than the gap without."], "caution": "Some of these results are doubtful; see the notes after them.", "structure": {"cell": {"a": 4.393, "c": 31.468}, "sites": [["Bi", "6c", 0, 0, 0.3982], ["Te", "3a", 0, 0, 0], ["Te", "6c", 0, 0, 0.2141]], "relaxed_in": "r²SCAN+rVV10", "starting_structure": "a measured one from the Crystallography Open Database"}, "values": {"host_band_gap_eV": 0.87, "stable_charges": [0, -1], "transition_levels": [{"charges": "0/-1", "above_valence_band_eV": 0.67, "below_conduction_band_eV": 0.19}], "capture_of_a_carrier": {"charge_before": -1, "captures": "hole", "zero_phonon_line_eV": 0.67, "relaxation_energy_eV": 0.23, "mean_phonon_energy_meV": 11, "huang_rhys_factor": 21.0, "classical_barrier_to_nonradiative_capture_eV": 0.21, "emission_peak_if_radiative_eV": 0.44, "emission_width_at_300_K_eV": 0.26}}, "ground_state": {"method": "r²SCAN+rVV10", "program": "our DFT code", "energy_above_hull_meV_per_atom": 0, "magnetic_order": "none"}, "notes_on_the_results": {"notes": ["VASP then relaxed the perfect cell and four of the defect's structures in HSE06, on the same lattice but without dispersion forces. The perfect cell's atoms moved by up to 0.04 Å, which gained 0.05 eV, and the defect's structures were given the same moves beforehand. The valence-band top is the perfect cell's highest level, moved by r²SCAN's step from its k-point to the true top. The gap of 0.87 eV is HSE06's by our DFT code on r²SCAN's structure, plus the 0.01 eV by which relaxing widened it at the cell's k-point. These values leave out spin–orbit coupling, which narrows the ground state's gap by 0.63 eV.", "With r²SCAN+rVV10, VASP also relaxed the states that are stable or nearly so in a larger supercell, of 95 atoms whose images lie 15.2 Å apart, and corrected them likewise. That changed their energies by −0.17 eV at 0 and −0.09 eV at −1. HSE06 wasn't run in that cell, and its energies at those charges are given the same changes.", "As the Fermi level rises through the gap, the defect's charge goes from 0 to −1. (0/−1) lies 0.67 eV above the valence-band top and 0.19 eV below the conduction-band bottom. No positive state was found to be stable in the gap.", "Counting from the valence-band top, the study from r²SCAN+rVV10's energies, in HSE06's gap of 0.86 eV on r²SCAN's structure, has (0/−1) at 0.84 eV.", "At a charge of 0, with three unpaired electrons and 83% of the atoms' spin on one Cr, it has 6 Te at 2.78 to 2.87 Å, where Bi had 6 Te at 3.05 to 3.24 Å, and lies 0.3 Å off the site. At a charge of −1, with four unpaired electrons and 90% of the atoms' spin on one Cr, it has 6 Te at 2.82 to 3.02 Å, where Bi had 6 Te at 3.05 to 3.24 Å, and lies 0.3 Å off the site.", "In HSE06 some of the charge is in a band at a charge of +3, so that state is left out.", "The defect's own relaxation in HSE06 gained 0.05 eV at +1, 0.02 eV at 0 and 0.03 eV at −1.", "At a charge of −1 the defect can capture a hole from the valence-band top, which frees 0.67 eV. The atoms then move, by 4.2 amu^½ Å in mass-weighted distance, and give 0.23 eV to phonons, so the emission peaks at 0.44 eV. Of that relaxation, 0.04 eV is the correction for the cell's size, mostly for the ions' polarisation beyond it. The motion and its forces are only those within the cell. By the forces that set off that motion, the phonons' mean energy is 11 meV, and so the Huang–Rhys factor is 21. That makes the band 0.12 eV wide at half its height in the cold, and 0.26 eV at 300 K. The two states' parabolas cross 0.21 eV up, which is the classical barrier to capture without light. Any error in HSE06's gap passes into these energies. Stiff modes rule the phonons' mean energy, so the Huang–Rhys factor is a lower bound. This isn't the light of a transition within Cr's own d or f shells, which wasn't calculated. In our one test, HSE06 put the emission of C in GaN 0.6 eV too low.", "Places off the site weren't searched at a charge of +3, and so small an ion may lie lower at one. Only the nearest neighbours are listed, so longer bonds may be left out.", "The remaining notes are on the crystal's structure and ground state.", "Learned potentials relaxed some other structures of this formula and put them higher, and DFT didn't calculate them, so one may still be lower."]}, "run_times": {"this_property": ["Our DFT code, r²SCAN single point, 2 runs (5 atoms): 4 s (64 k-points) and 5 s (338 k-points) on 4 vCPUs (AMD EPYC).", "Our DFT code, r²SCAN single point with band energies, 3 runs (5 atoms): from 5 s (144 k-points, bands at 23 k-points) to 10 s (144 k-points, bands at 94 k-points) on 4 vCPUs (AMD EPYC), summing to 21 s.", "Our DFT code, HSE06 single point with band energies (5 atoms, 100 k-points, bands at 6 k-points): 66 s on 16 vCPUs (AMD EPYC).", "Our DFT code, r²SCAN DFPT Γ-point phonons, permittivity and Born charges with their ground state (5 atoms, 338 k-points, 3,136-point k-mesh for the density and further k-points of its own for the field's response): 84 s on 16 vCPUs (AMD EPYC).", "pydefect, finite-size charge corrections, 33 runs: 2 to 3 s each on 4 vCPUs, summing to 77 s.", "Its runs, timed or not, include those on the perfect crystal, and the semilocal search for the defect's structures."]}}